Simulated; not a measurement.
{"formula": "CoGa3", "space_group": "Pnma", "property": "electric field gradients and quadrupole couplings", "method": {"name": "r²SCAN", "program": "dft", "known_error": "In our tests on 74 crystals, 83 quadrupole couplings of various elements lay typically 10% from the measured ones, and within 25% four times in five, though small ones can be far off."}, "notes": ["The gradients are for atoms at rest. Vzz is the tensor's principal value of largest size. A coupling is the size of eQVzz/h, for the isotope's tabulated quadrupole moment Q (Stone, IAEA, INDC(NDS)-0833, 2021). A site's number counts its element's sites in the structure's order.", "The remaining notes are on the crystal's structure and ground state.", "r²SCAN puts the magnetic metals Cr, Fe and Co too low in energy beside many of their compounds, so one that has been made can seem unstable, most of all where that element is among its competing phases."], "caution": "Some of these results are doubtful; see the notes after them.", "structure": {"cell": {"a": 6.504, "b": 7.493, "c": 4.704}, "sites": [["Co", "4c", 0.1386, 0.25, 0.0735], ["Ga", "4c", 0.5064, 0.25, 0.9173], ["Ga", "8d", 0.167, 0.5481, 0.8666]], "relaxed_in": "r²SCAN", "starting_structure": "a guess, made by putting other elements into a known structure and scaling its cell"}, "values": {"sites": {"Co": {"Vzz_1e21_V_per_m2": -1.17, "asymmetry": 0.99, "isotope": "59Co", "quadrupole_coupling_size_MHz": 11.9, "highest_NQR_line_MHz": 2.27}, "Ga1": {"Vzz_1e21_V_per_m2": 8.8, "asymmetry": 0.75, "Vzz_axis": "along b", "isotope": "69Ga", "quadrupole_coupling_size_MHz": 36.4, "highest_NQR_line_MHz": 19.8}, "Ga2": {"Vzz_1e21_V_per_m2": -8.14, "asymmetry": 0.99, "isotope": "69Ga", "quadrupole_coupling_size_MHz": 33.7, "highest_NQR_line_MHz": 19.4}}}, "ground_state": {"method": "r²SCAN", "program": "dft", "energy_above_hull_meV_per_atom": 53, "magnetic_order": "none"}, "notes_on_the_results": {"notes": ["By Löwdin's projections, Ga1's p orbital along the axis of Vzz holds 0.55 electrons, and the two across it 0.73 each on average; Ga2's p orbital along the axis of Vzz holds 0.81 electrons, and the two across it 0.66 each on average. These counts move charge from anions to cations, so they compare only between sites with like neighbours, and to about 0.03 electron. In our tests an imbalance of under 0.2 electron followed the gradient poorly.", "At Co, a coarser mesh of k-points may change the gradient by up to a quarter, or by 0.04 × 10²¹ V/m² where it is small.", "Where the asymmetry is near 1, Vzz's sign and axis say little.", "The remaining notes are on the crystal's structure and ground state.", "The crystal lies 53 meV per atom above another structure of this formula, a measured one (COD 1536084) in space group P4_2/mnm."]}, "run_times": {"this_property": ["r²SCAN single point with electric field gradients, 2 runs (16 atoms): 16 s (400 k-points) and 26 s (840 k-points) on 16 vCPUs (AMD EPYC).", "r²SCAN single point (16 atoms, 400 k-points): 21 s on 16 vCPUs (AMD EPYC).", "Together these used 17 vCPU-minutes."]}}